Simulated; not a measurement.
{"formula": "BaPd6As4", "space_group": "P-6m2", "property": "electric field gradients and quadrupole couplings", "method": {"name": "r²SCAN", "program": "dft", "known_error": "In our tests on 74 crystals, 83 quadrupole couplings of various elements lay typically 10% from the measured ones, and within 25% four times in five, though small ones can be far off."}, "caution": "Some of these results are doubtful; see the notes after them.", "values": {"sites": null}, "structure": {"cell": {"a": 7.361, "c": 4.152}, "sites": [["Ba", "1a", 0, 0, 0], ["Pd", "3j", 0.5375, 0.4625, 0], ["Pd", "3k", 0.2037, 0.7963, 0.5], ["As", "1c", "1/3", "2/3", 0], ["As", "3k", 0.8064, 0.1936, 0.5]], "relaxed_in": "r²SCAN", "starting_structure": "a calculated one from the Alexandria database"}, "ground_state": {"method": "r²SCAN", "program": "dft", "energy_above_hull_meV_per_atom": 104, "magnetic_order": "none"}, "notes_on_the_results": {"notes": ["The gradients are for atoms at rest. Vzz is the tensor's principal value of largest size, in 10²¹ V/m², and η its asymmetry. C_Q is the size of eQVzz/h, for ⁷⁵As, which has spin 3/2 and Q = +311 mb (Stone, IAEA, INDC(NDS)-0833, 2021). A site's number counts its element's sites in the structure's order. None is given as a value, since a gradient at As didn't settle.", "The gradient at As1 didn't settle, since its Vzz of about −0.61 changes by 0.28 on a coarser mesh of k-points.", "The gradient at As2 didn't settle, since its Vzz of about +0.72 changes by 0.55 on a coarser mesh of k-points.", "Vzz at other sites: Ba −2.98, Pd1 +3.38, Pd2 −1.28 (with η = 0.98, so of unsure sign). Vzz at Pd is unsure, since it's what is left of large parts that cancel, on which our codes have disagreed.", "At another element's site that isn't called unsure, a coarser mesh of k-points may change the gradient by up to a quarter, or by 0.04 × 10²¹ V/m² where it is small."]}, "run_times": {"this_property": ["r²SCAN single point with electric field gradients (11 atoms, 1,215 k-points): 29 s on 16 vCPUs (Intel Xeon).", "r²SCAN single point with electric field gradients (11 atoms, 588 k-points): 46 s on 4 vCPUs (Intel Xeon).", "Together these used 11 vCPU-minutes."]}}